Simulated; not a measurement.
{"formula": "TaMn3", "space_group": "R-3m", "property": "relaxed structure and formation energy", "method": {"name": "r²SCAN", "program": "dft", "known_error": "On magnetic metals in our tests, it missed measured formation enthalpies by 0.08 eV per atom and volumes by 2% on average. Its competing phases and elements may have used any of our builds. Put on one zero, their energies agreed within 0.13 meV per atom in nine of ten, but about one magnetic run in fifty ended in another state."}, "notes": ["A learned potential took the relaxation's first steps, and DFT finished it. No distortion of lower symmetry was looked for, except any that an order of spins or orbitals brings, so the crystal may be unstable against one.", "The values with spin–orbit coupling rest on a further run, with no atom moved and the spins started along c. All the others leave it out.", "The hull is built from a list of measured and predicted phases of these elements, in the same method. Most of those were relaxed by a learned potential and then loosely by DFT, which in a few left the potential's cell as it was.", "In our tests the cohesive energies of 22 transition metals missed by 0.4 eV per atom on average, and a compound carries its elements' errors in proportion.", "The states at the Fermi level are averaged over about 0.1 eV.", "A label such as Ta1 counts that element's sites, in the structure's order.", "The formation energy is relative to bcc Ta and antiferromagnetic δ-Mn (lower in r²SCAN than its usual form).", "A non-collinear magnetic order, of which none was calculated, may be lower.", "r²SCAN can give a metal moments that are too large, or that the real one lacks, and can choose the wrong order."], "caution": "Some of these results are doubtful; see the notes after them.", "structure": {"cell": {"a": 4.924, "c": 23.89}, "sites": [["Ta", "3a", 0, 0, 0], ["Ta", "6c", 0, 0, 0.1407], ["Mn", "3b", 0, 0, 0.5], ["Mn", "6c", 0, 0, 0.3367], ["Mn", "18h", 0.1615, 0.8385, 0.2481]], "relaxed_in": "r²SCAN", "before_relaxation": {"source": "a calculated one from the Alexandria database", "space_group": "R-3m", "cell": {"a": 4.744, "c": 23.579}, "sites": [["Ta", "3a", 0, 0, 0], ["Ta", "6c", 0, 0, 0.1407], ["Mn", "3b", 0, 0, 0.5], ["Mn", "6c", 0, 0, 0.3378], ["Mn", "18h", 0.1613, 0.8387, 0.2497]]}}, "values": {"formation_energy_eV_per_atom": 0.073, "energy_above_hull_meV_per_atom": 138, "cohesive_energy_eV_per_atom": 4.34, "band_gap_eV": 0.0, "states_at_fermi_level_per_eV_per_atom": 0.86, "unenhanced_sommerfeld_coefficient_mJ_per_K2_per_mol_of_atoms": 2.02, "density_g_per_cm3": 10.3, "volume_Å3_per_atom": 13.94, "magnetic_order": "antiferromagnetic", "kind_of_order_is_decided_in_this_method": true, "net_moment_μB_per_formula_unit": 0.0, "formation_energy_with_spin_orbit_eV_per_atom": 0.069, "band_gap_with_spin_orbit_eV": 0.0, "states_at_fermi_level_with_spin_orbit_per_eV_per_atom": 0.85, "dimensions_of_bonding": 3, "is_polar": false, "nearest_neighbours_Å": {"Mn–Mn": 2.39, "Ta–Mn": 2.8}, "neighbours": {"Ta1": "18 Mn (6 at 2.84 and 12 at 3.20 Å) and 2 Ta at 3.36 Å", "Ta2": "12 Mn (6 at 2.80 and 6 at 2.91 Å) and 4 Ta (3 at 3.10 and 1 at 3.36 Å)", "Mn1": "6 Mn at 2.43 Å and 6 Ta at 2.91 Å [icosahedron]", "Mn2": "9 Mn (3 at 2.44, 3 at 2.53 and 3 at 2.85 Å) and 3 Ta at 2.84 Å", "Mn3": "7 Mn at 2.39 to 2.54 Å and 5 Ta (2 at 2.80, 1 at 2.91 and 2 at 3.20 Å) [icosahedron]"}, "lowest_mixture_of_other_formulas": [{"formula": "TaMn", "space_group": "Pm-3m", "share_of_atoms": 0.5, "formation_energy_eV_per_atom": -0.131, "structure_is_by_analogy": true}, {"formula": "Mn", "share_of_atoms": 0.5}], "energy_above_that_mixture_meV_per_atom": 138}, "notes_on_the_results": {"notes": ["Another structure of this formula, one built by analogy with a form of TaNi₃, in space group Pmmn, lies 9 meV per atom below the crystal. That structure has a formation energy of 0.064 eV per atom and 15.1 Å³ per atom, and is listed with 8 atoms in its primitive cell. On its own mesh of k-points, that structure's gap is zero in r²SCAN.", "In its magnetic order, a distortion strains the crystal by up to 1.3% and shifts atoms by up to 0.08 Å, which is averaged out in the structure that is given."]}, "run_times": {"relaxation_and_ground_state": ["The learned potential PET-OMat, first guess at the structure, which DFT may not use (12 atoms): 10 s on 4 vCPUs (AMD EPYC).", "r²SCAN single point, 20 runs (12 atoms): from 17 s (338 k-points, light settings) to 2.4 min (338 k-points, spin-polarised, light settings) on 4 vCPUs (Intel Xeon), summing to 16 min.", "r²SCAN single point, 53 runs (spin-polarised): from 15 s (12 atoms, 256 k-points, light settings) to 6.7 min (12 atoms, 338 k-points, light settings) on 16 vCPUs (Intel Xeon), summing to 57 min.", "r²SCAN relaxation, 13 runs (spin-polarised): from 18 s (12 atoms, 256 k-points, 2 steps) to 3.1 min (24 atoms, 128 k-points, 9 steps) on 16 vCPUs (Intel Xeon), summing to 16 min.", "r²SCAN single point, with its SCF unconverged (12 atoms, 256 k-points, spin-polarised, light settings): 5.2 min on 4 vCPUs (Intel Xeon).", "r²SCAN single point, 2 runs (12 atoms, spin-polarised, light settings): 2.3 min (256 k-points) and 19 min (338 k-points) on 16 vCPUs (Intel Xeon).", "r²SCAN single point, 2 runs (12 atoms, spin-polarised): 2.1 min (256 k-points, light settings) and 2.3 min (64 k-points) on 4 vCPUs (Intel Xeon).", "r²SCAN single point with band energies (24 atoms, 270 k-points, bands at 180 k-points, spin-polarised): 3.3 min on 16 vCPUs (Intel Xeon).", "r²SCAN single point with density of states (24 atoms, 72 k-points, 576-point k-mesh for the density of states, spin-polarised): 1.7 min on 16 vCPUs (Intel Xeon).", "r²SCAN+SOC single point with density of states (24 atoms, 72 k-points, 576-point k-mesh for the density of states): 7.2 min on 16 vCPUs (Intel Xeon).", "Together these used 30 vCPU-hours."]}}